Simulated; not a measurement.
{"formula": "Cs6I2Br3", "space_group": "C2/m", "property": "effective masses", "method": {"name": "r²SCAN+rVV10 without spin–orbit coupling or phonons, as the bare bands' conductivity masses, averaged over each edge's carriers at 300 K", "program": "The DFT code and BoltzTraP2 26.3.1", "known_error": "Our tests don't cover masses that fail their checks, or that are from a gap under 0.1 eV."}, "notes": ["The remaining notes are on the crystal's structure and ground state.", "r²SCAN+rVV10 can choose the wrong magnetic order, or give one to a crystal that really has none."], "caution": "Some of these results are doubtful; see the notes after them.", "structure": {"cell": {"a": 9.099, "b": 15.746, "c": 9.078, "beta": 109.59}, "sites": [["Cs", "4i", 0.2619, 0, 0.2666], ["Cs", "8j", 0.2491, 0.1633, 0.7362], ["I", "4g", 0, 0.1658, 0], ["Br", "2c", 0, 0, 0.5], ["Br", "4h", 0, 0.3299, 0.5]], "relaxed_in": "r²SCAN+rVV10", "starting_structure": "a calculated one from the Alexandria database"}, "values": {"electron_mass_mₑ": null, "hole_mass_mₑ": null}, "ground_state": {"method": "r²SCAN+rVV10", "program": "dft", "energy_above_hull_meV_per_atom": 59, "magnetic_order": "ferromagnetic", "kind_of_order_is_decided_in_this_method": false}, "notes_on_the_results": {"notes": ["Carrier masses, by BoltzTraP2 on the DFT code's bands in r²SCAN+rVV10 without spin–orbit coupling, whose gap is 0.09 eV. They are averaged over the carriers in all of a band edge's valleys at 300 K, with one relaxation time. Below, k is in the reciprocal axes of the conventional cell. The figures in these notes are only a guide, and aren't given as values.", "Electrons, whose edge lies at Γ: 0.48 mₑ at 3° from the normal to the ab plane and 0.47 across that direction, with a harmonic mean of 0.47. Their density-of-states mass, that of one band with both spins which would hold as many carriers as all their valleys do, is 0.29 mₑ. At the edge's own wavevector, the next band of its spin lies 1.60 eV higher. Among the states within 0.1 eV of the edge, that vertical distance falls to about 1.31 eV. The other spin's edge lies about 0.87 eV higher.", "Holes, whose edge lies at a point near k = (0.4, 1, −0.27): 2.25 mₑ at 3° from [10−1], 2.80 along b and 4.95 at 3° from [101], with a harmonic mean of 2.99. Their density-of-states mass, that of one band with both spins which would hold as many carriers as all their valleys do, is 3.33 mₑ. At the edge's own wavevector, the next band of its spin lies 4.03 eV lower. Among the states within 0.1 eV of the edge, that vertical distance falls to about 3.92 eV. The other spin's edge lies about 4.01 eV lower.", "With a gap under 0.1 eV the masses are unsure, since a slight error in the levels could close it, or change a light mass greatly.", "The remaining notes are on the crystal's structure and ground state.", "In r²SCAN+rVV10, a gap as narrow as this crystal's is often half the real one, or less."]}, "run_times": {"this_property": ["r²SCAN+rVV10 single point with band energies, 6 runs (11 atoms, 180 k-points, spin-polarised): from 27 s (bands at 1 k-point) to 3.0 min (bands at 234 k-points) on 16 vCPUs, summing to 8.7 min.", "BoltzTraP2, band interpolation and Boltzmann transport (11 atoms, 2 bands, 494 irreducible k-points): 4 s on 4 vCPUs (Intel Xeon).", "Together these used 2.3 vCPU-hours."]}}